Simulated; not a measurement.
{"formula": "Sr4N2Te", "space_group": "Cmcm", "property": "orbital make-up of the electronic states", "method": {"name": "r²SCAN+rVV10, with Löwdin's projections of the states", "program": "our DFT code", "known_error": "In our tests on 61 crystals, our DFT code and VASP agreed within 0.05 eV on a centre and 1 point on a share nine times in ten, but another choice of orbitals often changes a share by 10 to 60% of itself, and typically moves a centre by 0.1 eV, or by 0.3 for an early metal's d and 0.7 for a metal's p."}, "notes": ["Our DFT code projects the states on free atoms' orbitals, made orthogonal by Löwdin's method, and our own script averages over energy, so counts and shares are approximate.", "A shell's centre is the mean energy of the middle 80% of its filled states, over all its element's atoms, and its marks are the means around their 10% and 90% points. Its count includes its share of the bonds, so a formally empty shell has one too.", "What a shell has below the lowest energy that is counted, as in the 2s bands of N, O and F, is left out, so its count can be short.", "Energies are from the valence-band top, and states are counted down to −12 eV, or −17 for Te 5s. A shell may have gaps between its marks, so its centre is a mean and needn't be a level. Weight in a distant band can pull a mark far out, and the centre too.", "The shares of the highest filled and the lowest empty state are means over any states that are degenerate with them. Those within 0.3 eV can differ, since a flatter band nearby can outweigh that state.", "The rest of the states lies in shells that aren't named, such as most elements' outer s, or in no orbital, as between the atoms. At the lowest empty state it is so large that the named shells are a poor description. Most metals' empty p shells aren't projected on, so their neighbours' counts and shares take in part of that weight.", "The empty d shell of Sr is projected on for the shares, and not for the counts.", "The d shell of Sr is wide enough to take in part of the neighbours' states, so its weight in the filled states can be too high.", "These states are calculated without spin–orbit coupling, which would split Te 5p.", "The remaining notes are on the crystal's structure and ground state.", "Without spin–orbit coupling, a narrow gap in r²SCAN+rVV10 of a compound of Sb, Te, Hg or Tl can be too wide as well as too narrow."], "structure": {"cell": {"a": 4.074, "b": 13.152, "c": 13.29}, "sites": [["Sr", "4a", 0, 0, 0], ["Sr", "4c", 0, 0.4219, 0.25], ["Sr", "8f", 0, 0.2624, 0.5972], ["N", "8f", 0, 0.3601, 0.0665], ["Te", "4c", 0, 0.1086, 0.25]], "relaxed_in": "r²SCAN+rVV10", "starting_structure": "a calculated one from the Alexandria database"}, "values": {"filled_shells": {"N 2p": {"electrons_per_atom": 4.8, "centre_eV": -0.61, "lower_mark_eV": -1.2, "upper_mark_eV": -0.2}, "Te 5s": {"electrons_per_atom": 1.8, "centre_eV": -10.97, "lower_mark_eV": -11.2, "upper_mark_eV": -10.8}, "Te 5p": {"electrons_per_atom": 5.3, "centre_eV": -2.69, "lower_mark_eV": -3.3, "upper_mark_eV": -1.3}}, "shares_within_0.3_eV_of_the_valence_band_top_percent": {"N 2p": 77, "Sr 4d": 16, "Te 5p": 1, "the rest": 5}, "shares_within_0.3_eV_of_the_conduction_band_bottom_percent": {"Sr 4d": 52, "N 2p": 9, "Te 5p": 5, "Te 5s": 3, "the rest": 31}, "shares_of_the_highest_filled_state_percent": {"N 2p": 81, "Te 5p": 8, "Sr 4d": 7, "the rest": 4}, "shares_of_the_lowest_empty_state_percent": {"Sr 4d": 45, "Te 5s": 5, "N 2p": 4, "Te 5p": 4, "the rest": 41}}, "ground_state": {"method": "r²SCAN+rVV10", "program": "our DFT code", "energy_above_hull_meV_per_atom": 82, "magnetic_order": "none"}, "run_times": {"this_property": ["Our DFT code, r²SCAN+rVV10 single point with density of states, 2 runs (14 atoms, 192 k-points, 980-point k-mesh for the density of states): 42 to 48 s each on 16 vCPUs (AMD EPYC).", "Of these, the runs added for the analysis of the shells (methods run: r²SCAN+rVV10) used 11 vCPU-minutes.", "Of these, the runs added for the analysis of the band edges (methods run: r²SCAN+rVV10) used 13 vCPU-minutes.", "A calculation may also rest on runs that weren't added for it."]}}